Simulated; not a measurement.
{"material": "amorphous HfTiO₄ on GaP", "family": "amorphous insulators on silicon, germanium and other cubic channels", "design": {"channel": "GaP", "host": "Ti", "guest": "Hf", "share": 0.5, "nitrogen": 0}, "what": "one cell of amorphous HfTiO₄", "formula": "Hf17Ti17O68", "method": "Quenched from the melt with the learned potential PET-MAD, which also gave the vibrations, and relaxed with its cell in r²SCAN (our DFT code). The gap with vibrations is from one snapshot, so its difference from the gap at rest is noisy. A gap is at Γ. It passes over one filled level for every 20 anions, and up to as many empty ones that are spread over fewer than ten atoms. The optical permittivity is from r²SCAN in VASP.", "check_against_measurements": {"summary": "This method failed its check, against internal photoemission from one group on 12 channels and photoemission from seven groups on silicon. Between channels, a change in the insulator's conduction edge over the channel's valence edge was 0.68 eV off (root mean square), where 0.5 was allowed and predicting no change gives 0.70. A change of insulator was 0.69 eV off for electrons, against 0.64, and 0.87 for holes, against 0.92. Without silica, both were about twice as far off as predicting no change. Against internal photoemission, the conduction edges of insulators other than silica lay 0.5 eV too low on silicon, on average, and 0.5 eV too high on germanium. Barriers for holes were 0.7 eV too high on average, and Al₂O₃'s and HfO₂'s on silicon 0.9 to 2.3 eV too high. Nine of the alloy channels weren't compared, SiGe among them. The channel's gap, which the barrier for electrons subtracts, is unchecked, as are the density, the permittivity and the bonds.", "properties": {}}, "caveats": ["By our own rule, a cell is partly crystallised if its cations' strongest Bragg peak is over half a perfect crystal's. Glassy ones have 0.15 to 0.4 of it, and some lie between.", "The hybrid's gaps of these glasses can miss those of real films by about 2 eV either way. Silica's is 9.9 eV against a measured 8.9 (Afanas'ev and Stesmans, 2000)."], "quench_ps": 14.1, "partly_crystallised": false, "density_g_cm3": 6.22, "optical_permittivity_zz": 4.417, "gap_ev": {"r2scan": 3.61, "hse06": 4.833, "dielectric_dependent_pbe0": 5.371, "dielectric_dependent_pbe0_with_vibrations": 5.045}, "cations": {"Hf": {"anions_around": 6.412, "median_bond_angstrom": 2.124}, "Ti": {"anions_around": 5.294, "median_bond_angstrom": 1.903}}, "largest_force_left_ev_angstrom": 0.055, "structure_from_learned_potential": {"lattice_angstrom": [[10.966, 0.0, 0.0], [0.0, 10.966, 0.0], [0.0, 0.0, 10.966]], "sites_fractional": [["O", 0.0055, 0.8922, 0.7978], ["Hf", 0.1527, 0.0666, 0.5855], ["Hf", 0.0722, 0.7714, 0.6466], ["O", 0.9822, 0.9229, 0.2868], ["Hf", 0.4963, 0.2318, 0.6514], ["O", 0.4249, 0.3387, 0.3297], ["O", 0.4996, 0.0229, 0.6841], ["Hf", 0.8347, 0.2841, 0.1619], ["O", 0.3631, 0.5632, 0.1736], ["O", 0.7359, 0.4319, 0.8498], ["Ti", 0.8571, 0.909, 0.1709], ["O", 0.6065, 0.6397, 0.6427], ["O", 0.2351, 0.2621, 0.9544], ["O", 0.3196, 0.0173, 0.5015], ["O", 0.5523, 0.8512, 0.8825], ["Ti", 0.9353, 0.5923, 0.1592], ["O", 0.8065, 0.094, 0.4518], ["O", 0.0085, 0.3066, 0.1108], ["Ti", 0.5891, 0.0092, 0.8316], ["O", 0.3628, 0.5695, 0.7081], ["O", 0.7713, 0.9047, 0.0135], ["Hf", 0.3818, 0.1547, 0.3508], ["O", 0.5166, 0.8012, 0.3328], ["O", 0.7636, 0.6936, 0.8571], ["O", 0.4721, 0.3825, 0.0195], ["O", 0.7219, 0.2852, 0.017], ["O", 0.0213, 0.9563, 0.0288], ["O", 0.5226, 0.1892, 0.4691], ["O", 0.3209, 0.0813, 0.8382], ["O", 0.8752, 0.7435, 0.1481], ["Ti", 0.1741, 0.3475, 0.5407], ["Ti", 0.3446, 0.6114, 0.5516], ["Ti", 0.8828, 0.9748, 0.8878], ["O", 0.6364, 0.193, 0.7755], ["O", 0.7458, 0.9711, 0.7928], ["O", 0.1744, 0.7732, 0.189], ["O", 0.0259, 0.9457, 0.5477], ["Ti", 0.1042, 0.2731, 0.2604], ["O", 0.9459, 0.2857, 0.3273], ["Hf", 0.1235, 0.4064, 0.0043], ["O", 0.8155, 0.4751, 0.1242], ["O", 0.1153, 0.1135, 0.7594], ["O", 0.2715, 0.5201, 0.9431], ["O", 0.4895, 0.5764, 0.42], ["O", 0.4018, 0.3228, 0.7879], ["Ti", 0.3667, 0.134, 0.0034], ["Hf", 0.1716, 0.9534, 0.8814], ["O", 0.0508, 0.6238, 0.7407], ["O", 0.2288, 0.7902, 0.9215], ["Ti", 0.7777, 0.2624, 0.8375], ["Hf", 0.5839, 0.3941, 0.4102], ["O", 0.0107, 0.4288, 0.5322], ["Ti", 0.6998, 0.5757, 0.7554], ["Ti", 0.4025, 0.4827, 0.8445], ["O", 0.6906, 0.2591, 0.2934], ["Hf", 0.6091, 0.7376, 0.4927], ["O", 0.3076, 0.9761, 0.2797], ["O", 0.9835, 0.3974, 0.8927], ["Ti", 0.6999, 0.0925, 0.3089], ["Ti", 0.3793, 0.9221, 0.6209], ["O", 0.2091, 0.7024, 0.5471], ["O", 0.5509, 0.5551, 0.8767], ["O", 0.2251, 0.9043, 0.6941], ["O", 0.1526, 0.3685, 0.7154], ["Ti", 0.6711, 0.7723, 0.9639], ["Hf", 0.1372, 0.9478, 0.1792], ["O", 0.769, 0.4061, 0.457], ["O", 0.27, 0.4677, 0.499], ["Hf", 0.9825, 0.4588, 0.7257], ["O", 0.265, 0.0048, 0.0444], ["Ti", 0.444, 0.9066, 0.227], ["Hf", 0.5161, 0.6392, 0.2312], ["O", 0.5378, 0.0453, 0.2688], ["Hf", 0.6433, 0.4591, 0.0219], ["Hf", 0.873, 0.5654, 0.463], ["Hf", 0.8795, 0.262, 0.5028], ["O", 0.8321, 0.5484, 0.6532], ["O", 0.7256, 0.6422, 0.3886], ["O", 0.9401, 0.7354, 0.5169], ["O", 0.0797, 0.5786, 0.0692], ["Hf", 0.8716, 0.9045, 0.4523], ["O", 0.5774, 0.4635, 0.2143], ["O", 0.7208, 0.8667, 0.5395], ["Ti", 0.3914, 0.3857, 0.1706], ["O", 0.9731, 0.5604, 0.3114], ["O", 0.4225, 0.7815, 0.1187], ["O", 0.2942, 0.2153, 0.6169], ["O", 0.1201, 0.1234, 0.2237], ["Hf", 0.252, 0.6798, 0.0616], ["O", 0.4345, 0.7827, 0.562], ["O", 0.8597, 0.2935, 0.6891], ["O", 0.8812, 0.1377, 0.896], ["O", 0.3764, 0.1992, 0.1625], ["O", 0.52, 0.0794, 0.9739], ["O", 0.2189, 0.248, 0.3958], ["O", 0.6327, 0.6548, 0.082], ["Ti", 0.2369, 0.2305, 0.7877], ["O", 0.7503, 0.9095, 0.2981], ["O", 0.2173, 0.3803, 0.1747], ["O", 0.0472, 0.2009, 0.5381], ["O", 0.8101, 0.0949, 0.1803], ["O", 0.5559, 0.3867, 0.591]]}, "structure_after_r2scan": {"lattice_angstrom": [[10.814, -0.158, 0.001], [-0.158, 10.975, 0.281], [0.001, 0.281, 11.112]], "sites_fractional": [["O", 0.9747, 0.8877, 0.8193], ["Hf", 0.1368, 0.0739, 0.6065], ["Hf", 0.07, 0.7773, 0.6746], ["O", 0.9909, 0.9281, 0.2973], ["Hf", 0.4805, 0.2141, 0.6428], ["O", 0.4365, 0.3158, 0.3265], ["O", 0.4597, 0.9881, 0.6851], ["Hf", 0.8413, 0.2804, 0.1561], ["O", 0.3651, 0.5546, 0.1758], ["O", 0.7475, 0.4386, 0.83], ["Ti", 0.8664, 0.9078, 0.1697], ["O", 0.5691, 0.6238, 0.6134], ["O", 0.2455, 0.2688, 0.9505], ["O", 0.2723, 0.007, 0.4942], ["O", 0.505, 0.831, 0.8768], ["Ti", 0.9403, 0.5917, 0.1624], ["O", 0.8086, 0.0919, 0.4545], ["O", 0.022, 0.2773, 0.1144], ["Ti", 0.5262, 0.9946, 0.838], ["O", 0.364, 0.6102, 0.7547], ["O", 0.758, 0.8862, 0.0261], ["Hf", 0.3889, 0.125, 0.3396], ["O", 0.5506, 0.7993, 0.2875], ["O", 0.7434, 0.708, 0.8167], ["O", 0.4755, 0.3869, 0.0049], ["O", 0.7258, 0.2868, 0.007], ["O", 0.0056, 0.958, 0.0529], ["O", 0.4875, 0.1338, 0.4863], ["O", 0.3913, 0.1252, 0.8401], ["O", 0.8882, 0.7451, 0.1623], ["Ti", 0.1769, 0.3768, 0.5482], ["Ti", 0.3725, 0.6317, 0.6007], ["Ti", 0.845, 0.9673, 0.893], ["O", 0.6215, 0.1798, 0.7723], ["O", 0.6952, 0.9489, 0.8213], ["O", 0.1716, 0.7795, 0.1859], ["O", 0.0033, 0.9508, 0.5773], ["Ti", 0.116, 0.2724, 0.2691], ["O", 0.9505, 0.2802, 0.3238], ["Hf", 0.1236, 0.4002, 0.0045], ["O", 0.823, 0.4718, 0.1203], ["O", 0.1303, 0.1167, 0.7863], ["O", 0.2706, 0.5217, 0.9546], ["O", 0.5604, 0.5753, 0.3779], ["O", 0.4, 0.3522, 0.7614], ["Ti", 0.365, 0.1324, 0.0072], ["Hf", 0.1343, 0.95, 0.8977], ["O", 0.0329, 0.6221, 0.7594], ["O", 0.2059, 0.7923, 0.9299], ["Ti", 0.7617, 0.2566, 0.8264], ["Hf", 0.6043, 0.3965, 0.3857], ["O", 0.0202, 0.4508, 0.5515], ["Ti", 0.6845, 0.5796, 0.7309], ["Ti", 0.4033, 0.4787, 0.8611], ["O", 0.7041, 0.2578, 0.2946], ["Hf", 0.6147, 0.7428, 0.4626], ["O", 0.3352, 0.9559, 0.2528], ["O", 0.9755, 0.3882, 0.9031], ["Ti", 0.7132, 0.0832, 0.3112], ["Ti", 0.3422, 0.8971, 0.599], ["O", 0.2367, 0.7429, 0.599], ["O", 0.5611, 0.5514, 0.863], ["O", 0.207, 0.9215, 0.7172], ["O", 0.1428, 0.3745, 0.7341], ["Ti", 0.6536, 0.7768, 0.9291], ["Hf", 0.1449, 0.9525, 0.1971], ["O", 0.7857, 0.4202, 0.4418], ["O", 0.2967, 0.4975, 0.5445], ["Hf", 0.9596, 0.4577, 0.7375], ["O", 0.2322, 0.0285, 0.0358], ["Ti", 0.4726, 0.9131, 0.1794], ["Hf", 0.5268, 0.638, 0.2015], ["O", 0.548, 0.047, 0.2744], ["Hf", 0.6555, 0.4586, 0.0062], ["Hf", 0.8992, 0.5739, 0.4624], ["Hf", 0.8756, 0.2595, 0.4944], ["O", 0.8207, 0.5567, 0.6387], ["O", 0.785, 0.6994, 0.3995], ["O", 0.9808, 0.733, 0.5245], ["O", 0.0808, 0.5685, 0.0736], ["Hf", 0.8754, 0.8809, 0.4581], ["O", 0.5807, 0.4539, 0.189], ["O", 0.7194, 0.8595, 0.5474], ["Ti", 0.4038, 0.3792, 0.1678], ["O", 0.9887, 0.5509, 0.3086], ["O", 0.4205, 0.7734, 0.1028], ["O", 0.2816, 0.2222, 0.6148], ["O", 0.1855, 0.1236, 0.2855], ["Hf", 0.2478, 0.6788, 0.0665], ["O", 0.4403, 0.7927, 0.5191], ["O", 0.8486, 0.2928, 0.6815], ["O", 0.8588, 0.1276, 0.8832], ["O", 0.3983, 0.2001, 0.1499], ["O", 0.492, 0.0141, 0.0224], ["O", 0.1915, 0.3434, 0.3952], ["O", 0.643, 0.6522, 0.0546], ["Ti", 0.2414, 0.2531, 0.7866], ["O", 0.7592, 0.9162, 0.3029], ["O", 0.2274, 0.3657, 0.1655], ["O", 0.0447, 0.2152, 0.5458], ["O", 0.8151, 0.0955, 0.1739], ["O", 0.5655, 0.35, 0.5567]]}, "run_times": ["r²SCAN and HSE06 on the channel's crystal in our DFT code (8 atoms): 15 s on 16 vCPUs (AMD EPYC).", "melt, quench and vibrations of the glass with PET-MAD, 6 runs (102 atoms): 2,140 to 2,190 s each on 4 vCPUs (AMD EPYC).", "r²SCAN relaxation of the glass in our DFT code, 6 runs (102 atoms): 198 to 529 s each on 16 vCPUs (AMD EPYC, Intel Xeon).", "levels of the glass in our DFT code, once with HSE06 and twice with dielectric-dependent PBE0, 6 runs (102 atoms): 435 to 1,007 s each on 16 vCPUs (AMD EPYC, Intel Xeon).", "melt and quench of the insulator on the channel with PET-MAD, 10 runs (220 atoms): 542 to 1,390 s each on 16 vCPUs (AMD EPYC, Intel Xeon).", "r²SCAN relaxation of the stack in our DFT code, 10 runs (220 atoms): 219 to 603 s each on 16 vCPUs (AMD EPYC, Intel Xeon)."]}